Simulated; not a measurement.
{"formula": "CdZn4Te4Se", "space_group": "Imm2", "property": "point defect", "of": {"defect": "V on Zn's site", "site": ["Zn", "4d", 0, 0.4032, 0.0313]}, "method": {"name": "HSE06 supercell at one k-point, with the atoms held where r²SCAN+rVV10 left them after a search in PBEsol, and corrected for its size", "program": "VASP 6.6.1, with our DFT code for the band gap and the permittivities, and pydefect 0.10.1 for the correction", "known_error": "Twelve levels of V to Ni in five semiconductors, none an oxide or halide, lay 0.2 eV too near the valence band on average and up to 0.75."}, "notes": ["Where V has a partly filled d or f shell, its levels are less sure, since its structures and spins come from semilocal functionals, and a hybrid too can misplace such a shell.", "Only the nearest neighbours are listed, so longer bonds may be left out.", "The remaining notes are on the crystal's structure and ground state.", "The gap in r²SCAN+rVV10 is typically 20 to 30% too narrow, by our tests.", "With spin–orbit coupling a gap in r²SCAN+rVV10 is usually too narrow, so it needn't be nearer the real one than the gap without."], "structure": {"cell": {"a": 4.304, "b": 21.417, "c": 6.097}, "sites": [["Cd", "2a", 0, 0, 0], ["Zn", "4d", 0, 0.2029, 0.0334], ["Zn", "4d", 0, 0.4032, 0.0313], ["Te", "4d", 0, 0.1029, 0.2845], ["Te", "4d", 0, 0.3027, 0.2844], ["Se", "2b", 0, 0.5, 0.2459]], "relaxed_in": "r²SCAN+rVV10", "starting_structure": "a calculated one, made by putting other elements into a structure from the Materials Project or the Crystallography Open Database and relaxing it with the learned potential PET-OMat"}, "values": {"host_band_gap_eV": 2.03, "stable_charges": [1, 0], "transition_levels": [{"charges": "+1/0", "above_valence_band_eV": 0.67, "below_conduction_band_eV": 1.36}]}, "ground_state": {"method": "r²SCAN+rVV10", "program": "our DFT code", "energy_above_hull_meV_per_atom": 13, "magnetic_order": "none"}, "notes_on_the_results": {"notes": ["Charges from +3 to −3 were calculated, in a supercell of 50 atoms whose images lie 10.5 Å apart. There, at one mean-value k-point, away from Γ, VASP relaxed 42 defect structures with PBEsol, and then, with r²SCAN+rVV10, the best at each charge that the defect held. A relaxation stops, often at its first step in the second functional, once it is predicted to gain under 4 meV more in the first or 8 meV in the second, and that gain is counted. One that runs out of steps may have up to 50 meV left. The size correction (after Kumagai and Oba) uses a static permittivity of 10.3. Of two sites it is on the one that is lowest at a charge of +3, by 0.18 eV in PBEsol. Its other charges were started only there, and on another site its levels may differ.", "VASP then ran HSE06 on three of the defect's structures and on the perfect cell, with the atoms held. Those are the states that were stable in r²SCAN or might become so, with any other spin that lay lowest in PBEsol but that neither of the two could hold, and the hybrid hasn't tested any other charge. The valence-band top is the perfect cell's highest level, moved by r²SCAN's step from its k-point to the true top, and the gap of 2.0 eV is HSE06's by our DFT code. These values leave out spin–orbit coupling, which narrows the ground state's gap by 0.23 eV.", "As the Fermi level rises through the gap, the defect's charge goes from +1 to 0. (+1/0) lies 0.67 eV above the valence-band top and 1.36 eV below the conduction-band bottom. No negative state was found to be stable in the gap (though the crossing (0/−1) lies only 0.33 eV inside the conduction band).", "Counting from the valence-band top, the study from r²SCAN+rVV10's energies, in the same gap, has (+1/0) at 0.86 eV.", "At a charge of +1, with two unpaired electrons and 89% of the atoms' spin on one V, it has 1 Se at 2.43 Å and 3 Te at 2.66 Å, where Zn had 1 Se at 2.45 Å and 3 Te at 2.64 Å. At a charge of 0, with three unpaired electrons and 94% of the atoms' spin on one V, it has 1 Se at 2.48 Å and 3 Te at 2.74 Å, where Zn had 1 Se at 2.45 Å and 3 Te at 2.64 Å, and lies 0.3 Å off the site."]}, "run_times": {"this_property": ["Our DFT code, r²SCAN single point, 2 runs (10 atoms): 8 s (36 k-points) and 19 s (200 k-points) on 4 vCPUs (AMD EPYC 9R45).", "Our DFT code, r²SCAN single point with band energies, 2 runs (10 atoms, 36 k-points): 14 s (bands at 4 k-points) and 42 s (bands at 60 k-points) on 4 vCPUs (Intel Xeon).", "Our DFT code, HSE06 single point (10 atoms, 48 k-points): 87 s on 16 vCPUs (AMD EPYC).", "Our DFT code, r²SCAN single point with band energies (10 atoms, 100 k-points, bands at 4 k-points): 13 s on 4 vCPUs (AMD EPYC).", "Our DFT code, r²SCAN DFPT Γ-point phonons, permittivity and Born charges with their ground state (10 atoms, 64 k-points, 432-point k-mesh for the density and further k-points of its own for the field's response): 2.0 min on 16 vCPUs (AMD EPYC).", "pydefect, finite-size charge corrections, 46 runs: 1 to 3 s each on 4 vCPUs, summing to 1.7 min.", "Its runs, timed or not, include those on the perfect crystal, and the semilocal search for the defect's structures."]}}